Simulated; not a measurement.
{"molecule": "CH2=C=CH2", "what": "How allene ionises, takes up an electron and breaks into ions, in the gas", "formula": "C3H4", "smiles": "C=C=C", "about": "Each species is calculated as one molecule in vacuum, in its lowest form found. Molecules are chosen to fill series, and some have never been made.", "series": ["The ions of unsaturated hydrocarbons, in the gas", "Ions by the loss of H from unsaturated hydrocarbons, in the gas"], "method": {"program": "PySCF 2.15.1, with density fitting. Our own code converges most of its orbitals, by direct minimisation, moves the atoms, and does some of its sums in a faster order.", "structures": "Relaxed in ωB97X-D3(BJ) and def2-TZVP (def2-SVP on C and H past 12 atoms), with core potentials beyond Kr, and with diffuse s and p functions for an anion. Differences of its forces gave the harmonic vibrations. Hirshfeld's charges and spins rest on spherical, spin-restricted Hartree–Fock atoms in their ground configurations, with fractional fillings.", "search": "A neutral's shapes, conformers and spins were searched with the learned potential OrbMol-v2, and then with DFT. Each ion was relaxed in its likely spins, first in def2-SVP, from the neutral's structure, from forms that the potential proposed and, with up to 8 atoms, from stretched and bent ones. It's the lowest form that any start reached, even if its bonds changed. Other isomers weren't searched for, and may lie lower.", "energies": "Differences of single points on those structures, with all electrons and scalar relativity (X2C), in x2c-TZVPPall with diffuse s, p and d functions (on H, x2c-TZVPall with a diffuse s). Each electronic state is the lowest found in ωB97X-D3(BJ), and the other methods start from it. Open shells are unrestricted, and so is a singlet where that was found to lower it. The main method is ωB97M-V, whose VV10 term is added after convergence, and B2GP-PLYP is a double hybrid. Each species has the spin that is lowest in ωB97M-V, unless all three other functionals put another lower. PBE0, and r²SCAN more so, tend to spread a hole or an extra electron too widely, which makes such ions too stable. An anion counts only if it holds its electron, in ωB97M-V and at its own structure, since the energy of one that doesn't depends on the basis.", "CCSD(T)": "On BHandHLYP's determinant of the same state, in x2c-QZVPPall with diffuse s to f functions (on H, x2c-TZVPPall with diffuse s and p). The empty orbitals are cut to the natural ones with fillings over about 10⁻⁴, and MP2 adds the rest. The valence is correlated, with the outer core of groups 1 to 12 and the filled d shell of groups 13 and 14. It isn't extrapolated to a complete basis.", "shared_terms": "Every method's value includes the same spin–orbit shift, from two-component X2C with Boettger's screening, in a split-valence basis, with 30% exact and 70% non-collinear Slater exchange, whose spin part is scaled where a transition metal's spin would otherwise change. In tests that scaling itself lowered a state by up to 0.14 eV (2% of an ionisation energy), and which states had it isn't recorded. The shift can also miss much of a degenerate level's lowering, which matters most in small radicals of heavy metals. Adiabatic values and thresholds are for 0 K, with the same unscaled zero-point energies. Vertical ones have none. An affinity is positive where the anion lies below the neutral."}, "checks_against_measurements": ["On 58 measured vertical ionisation energies of main-group molecules (all closed-shell, and mostly halides, hydrides and organics), ωB97M-V is off by a mean of 0.14 eV (1.3%), which passes the limit of 3% that was set beforehand, as do its trends. Its mean signed error is -0.7%, and its largest is 0.64 eV. Its differences between related molecules are 8% off, and 123 of the 123 that are clearly not zero have the right sign. The other methods' mean errors are PBE0-D3(BJ) 2.6% on 58, r²SCAN-D4 3.9% on 58, B2GP-PLYP-D3(BJ) 1.5% on 58, CCSD(T) 0.8% on 57.", "On 34 measured adiabatic ionisation energies of main-group molecules (mostly small hydrides, halides and alkyls, and none of Ga, In, Sn or Zn), ωB97M-V is off by a mean of 0.16 eV (1.6%), which passes the limit of 3% that was set beforehand, as do its trends. Its mean signed error is -1.5%, and its largest is 0.49 eV. Its differences between related molecules are 6% off, and 62 of the 63 that are clearly not zero have the right sign. The other methods' mean errors are PBE0-D3(BJ) 2.0% on 52, r²SCAN-D4 2.6% on 52, B2GP-PLYP-D3(BJ) 1.4% on 52, CCSD(T) 0.7% on 52. Cases that ωB97M-V was probably fitted to don't count for it.", "On 16 measured thresholds of dissociative ionisation (of halomethanes, three hydrides and three carbonyls), ωB97M-V is off by a mean of 0.25 eV (2.1%), which passes the limit of 3% that was set beforehand, as do its trends. Its mean signed error is -2.1%, and its largest is 0.86 eV. Its differences between related molecules are 8% off, and 20 of the 21 that are clearly not zero have the right sign. The other methods' mean errors are PBE0-D3(BJ) 0.8% on 16, r²SCAN-D4 2.1% on 16, B2GP-PLYP-D3(BJ) 4.0% on 16, CCSD(T) 1.0% on 14.", "Vertical affinities and the other thresholds have no check of their own."], "check_of_the_search": "120 of these molecules, of up to 25 atoms, were drawn at random and calculated again from other starts, with twice the search. Of 63 main-group ones, 59 kept their ionisation energies and adiabatic affinity within 0.05 eV (about 0.5% of an ionisation energy), and in 1 a value changed by over 0.2 eV or only one search found the ion. Of 57 with a transition metal, 54 kept their ionisation energies and adiabatic affinity within 0.05 eV (about 0.5% of an ionisation energy), and in none a value changed by over 0.2 eV or only one search found the ion.", "check_in_a_second_code": "Psi4 1.11 repeated ωB97M-V's single points for 56 small molecules drawn at random, from its own first guess and with no search for the electronic state. Of 99 adiabatic ionisation energies and affinities, 88 agree within 0.02 eV (about 0.2% of an ionisation energy, or 1% of an affinity), and 9 differ by over 0.1 eV. In 8 of those Psi4's total energies are the higher, as they would be if it stopped in a higher state. The median difference is 0.3 meV. ", "ionisation": {"vertical_ionisation_energy": {"eV": {"ωB97M-V": 10.08, "PBE0-D3(BJ)": 10.04, "r²SCAN-D4": 9.97, "B2GP-PLYP-D3(BJ)": 10.17, "CCSD(T)": 10.31}, "agreement": "They agree on its sign, and span 0.34 eV (3% of ωB97M-V's).", "of_which_eV": {"spin–orbit": 0.0}}, "adiabatic_ionisation_energy": {"eV": {"ωB97M-V": 9.44, "PBE0-D3(BJ)": 9.4, "r²SCAN-D4": 9.3, "B2GP-PLYP-D3(BJ)": 9.52, "CCSD(T)": 9.66}, "agreement": "They agree on its sign, and span 0.36 eV (4% of ωB97M-V's).", "of_which_eV": {"zero-point": -0.08, "spin–orbit": 0.0}}, "the_ion's_relaxation_from_the_neutral's_structure_in_ωB97M-V_eV": -0.57, "the_orbital_that_is_emptied_in_ωB97M-V": {"percent_on": {"C 2p": 89, "H 1s": 8}, "rms_radius_Å": 1.5, "without_that_electron_it_is_a": "doublet"}}, "attachment": {"notes": ["At the neutral's structure, CH2=C=CH2⁻ isn't bound in these calculations, so no vertical affinity is given.", "No form of CH2=C=CH2⁻ was found that holds its electron and lies less than 1 eV above CH2=C=CH2, in ωB97X-D3(BJ) and without zero-point energy."]}, "breaking": {"a_threshold_is": "The least energy that an electron has to bring, for two parts at rest in their lowest forms. An ion can appear later than that, since no barrier or rate of breaking is calculated, and attachment happens only at the molecule's resonances, which aren't calculated either. A negative threshold means that the step gives out energy. To break a bond into neutrals or an ion pair, an electron usually has to excite the molecule first, which can take several eV more than the energy given. Only the breaks that are listed were calculated, and another, such as one within a ligand or the loss of H2 or HX, may need less.", "breaks": [{"parts": [{"species": "CH2C≡CH", "name": "propargyl radical", "spins": {"CH2C≡CH": "doublet", "CH2C≡CH⁺": "singlet", "CH2C≡CH⁻": "singlet"}, "in_ωB97M-V_eV": {"adiabatic ionisation energy": 8.61, "adiabatic electron affinity": 0.92}}, {"species": "H", "name": "hydrogen atom", "spins": {"H": "doublet", "H⁺": "singlet", "H⁻": "singlet"}, "in_ωB97M-V_eV": {"adiabatic ionisation energy": 13.45, "adiabatic electron affinity": 0.76}}], "thresholds": [{"bond dissociation energy at 0 K": "CH2=C=CH2 → CH2C≡CH + H", "eV": {"ωB97M-V": 3.88, "PBE0-D3(BJ)": 3.76, "r²SCAN-D4": 3.68, "B2GP-PLYP-D3(BJ)": 3.77, "CCSD(T)": 3.85}, "agreement": "They agree on its sign, and span 0.20 eV (5% of ωB97M-V's).", "of_which_eV": {"zero-point": -0.39, "spin–orbit": 0.0}}, {"dissociative ionisation": "e⁻ + CH2=C=CH2 → CH2C≡CH⁺ + H + 2 e⁻", "eV": {"ωB97M-V": 12.49, "PBE0-D3(BJ)": 12.54, "r²SCAN-D4": 12.52, "B2GP-PLYP-D3(BJ)": 12.35, "CCSD(T)": 12.51}, "agreement": "They agree on its sign, and span 0.19 eV (2% of ωB97M-V's).", "of_which_eV": {"zero-point": -0.34, "spin–orbit": 0.0}, "dissociation_energy_of_CH2=C=CH2⁺_into_these_in_ωB97M-V_eV": 3.05}, {"dissociative ionisation": "e⁻ + CH2=C=CH2 → CH2C≡CH + H⁺ + 2 e⁻", "eV": {"ωB97M-V": 17.33, "PBE0-D3(BJ)": 17.4, "r²SCAN-D4": 17.28, "B2GP-PLYP-D3(BJ)": 17.34, "CCSD(T)": 17.45}, "agreement": "They agree on its sign, and span 0.17 eV (1% of ωB97M-V's).", "of_which_eV": {"zero-point": -0.39, "spin–orbit": 0.0}, "dissociation_energy_of_CH2=C=CH2⁺_into_these_in_ωB97M-V_eV": 7.89}, {"dissociative attachment": "e⁻ + CH2=C=CH2 → CH2C≡CH⁻ + H", "eV": {"ωB97M-V": 2.95, "PBE0-D3(BJ)": 2.92, "r²SCAN-D4": 2.87, "B2GP-PLYP-D3(BJ)": 2.9, "CCSD(T)": 2.94}, "agreement": "They agree on its sign, and span 0.08 eV (3% of ωB97M-V's).", "of_which_eV": {"zero-point": -0.4, "spin–orbit": 0.0}}, {"dissociative attachment": "e⁻ + CH2=C=CH2 → CH2C≡CH + H⁻", "eV": {"ωB97M-V": 3.12, "PBE0-D3(BJ)": 3.18, "r²SCAN-D4": 3.0, "B2GP-PLYP-D3(BJ)": 3.26, "CCSD(T)": 3.12}, "agreement": "They agree on its sign, and span 0.26 eV (8% of ωB97M-V's).", "of_which_eV": {"zero-point": -0.39, "spin–orbit": 0.0}}, {"ion pair": "e⁻ + CH2=C=CH2 → CH2C≡CH⁺ + H⁻ + e⁻", "eV": {"ωB97M-V": 11.72, "PBE0-D3(BJ)": 11.96, "r²SCAN-D4": 11.85, "B2GP-PLYP-D3(BJ)": 11.85, "CCSD(T)": 11.79}, "agreement": "They agree on its sign, and span 0.24 eV (2% of ωB97M-V's).", "of_which_eV": {"zero-point": -0.34, "spin–orbit": 0.0}}]}], "notes": ["In ωB97M-V the lowest dissociative ionisation here is e⁻ + CH2=C=CH2 → CH2C≡CH⁺ + H + 2 e⁻, at 12.49 eV. It's the lowest in the other methods too.", "In ωB97M-V the lowest dissociative attachment here is e⁻ + CH2=C=CH2 → CH2C≡CH⁻ + H, at 2.95 eV. It's the lowest in the other methods too."]}, "structures": [{"species": "CH2=C=CH2", "spin": "singlet", "starts_relaxed": {"by the learned potential": 32, "by DFT": 3}, "in_ωB97X-D3(BJ)": {"parts": [{"part": "CH2", "count": 2, "distances_Å": {"C–H": [1.085, 1.085]}, "Hirshfeld_charge_e": 0.02}, {"part": "C", "count": 1, "distances_Å": {"C–C": [1.302, 1.302]}, "Hirshfeld_charge_e": -0.04}], "zero_point_energy_eV": 1.515, "harmonic_wavenumbers_cm⁻¹": "378 379 887 894 895 1026 1026 1122 1432 1496 2082 3163 3165 3246 3246", "atoms_Å": "C 0.000 0.000 0.000; C -1.018 -0.562 -0.587; C -2.036 -1.123 -1.173; H 0.052 0.069 1.081; H 0.821 0.411 -0.579; H -2.037 -2.186 -1.391; H -2.907 -0.542 -1.456"}}, {"species": "CH2=C=CH2⁺", "spin": "doublet", "⟨S²⟩_in_ωB97M-V": 0.76, "starts_relaxed": {"by the learned potential": 30, "by DFT": 7}, "in_ωB97X-D3(BJ)": {"parts": [{"part": "CH2", "count": 2, "distances_Å": {"C–H": [1.092, 1.092]}, "Hirshfeld_charge_e": 0.42, "Hirshfeld_spin": 0.38}, {"part": "C", "count": 1, "distances_Å": {"C–C": [1.313, 1.313]}, "Hirshfeld_charge_e": 0.17, "Hirshfeld_spin": 0.24}], "zero_point_energy_eV": 1.44, "harmonic_wavenumbers_cm⁻¹": "325 340 786 806 933 956 1006 1078 1358 1414 1599 3100 3116 3202 3204", "atoms_Å": "C 0.000 0.000 0.000; C -1.007 -0.594 -0.597; C -2.015 -1.188 -1.194; H 0.227 -0.208 1.047; H 0.626 0.712 -0.542; H -2.140 -2.271 -1.128; H -2.743 -0.609 -1.765"}}], "run_times": ["search over shapes, conformers and spins, with the learned potential OrbMol-v2, 2 runs (6 to 7 atoms): 15 to 26 s each on 4 vCPUs (AMD EPYC, Intel Xeon).", "ωB97X-D3(BJ) relaxations of a neutral species, with its vibrations, and its single points in four functionals and with spin–orbit coupling, and its ions at that structure, its Hartree–Fock orbitals and its dipole in small fields, in PySCF, 3 runs (1 to 7 atoms): 6 to 192 s each on 4 vCPUs (AMD EPYC).", "CCSD(T) in a quadruple-zeta basis, in PySCF, 8 runs (1 to 7 atoms): 4 to 63 s each on 4 vCPUs (AMD EPYC).", "search over the ions' shapes, conformers and spins, with the learned potential OrbMol-v2, 2 runs (6 to 7 atoms): 37 to 40 s each on 4 vCPUs (AMD EPYC).", "ωB97X-D3(BJ) relaxations of a cation, with its vibrations, and its single points in four functionals and with spin–orbit coupling, in PySCF, 3 runs (1 to 7 atoms): 4 to 188 s each on 4 vCPUs (AMD EPYC).", "ωB97X-D3(BJ) relaxations of an anion, in PySCF (7 atoms): 99 s on 4 vCPUs (AMD EPYC).", "ωB97X-D3(BJ) relaxations of an anion, with its vibrations, and its single points in four functionals and with spin–orbit coupling, in PySCF, 2 runs (1 to 6 atoms): 4 to 208 s each on 4 vCPUs (AMD EPYC)."]}